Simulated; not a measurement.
{"formula": "K2SiF6", "space_group": "Fm-3m", "property": "Seebeck coefficient against doping and temperature", "of": {"carriers": "electrons"}, "method": {"name": "Boltzmann equation at a constant relaxation time, on r²SCAN's bands with spin–orbit coupling", "program": "The DFT code and BoltzTraP2 26.3.1", "known_error": "In our only tests with gaps over 1 eV in r²SCAN, on three oxides and TiCoSb, whose gaps reach 2.2 eV, it fell short of all 14 measured coefficients, typically by a third."}, "notes": ["BoltzTraP2 interpolated the bands from 37 k-points that symmetry leaves distinct, and misses further points near the edges by about 1 meV.", "Each mass is that of one parabolic band with as many electrons and the same conductivity or Seebeck coefficient.", "While one sign of carrier conducts, the coefficient depends on how the relaxation time changes with energy, and not on its length. The second set of values has scattering in proportion to the density of states, which in doped crystals missed measurements by more, nearly always falling short, and sometimes had the wrong sign.", "The highest power factor is sought among the dopings of 10¹⁷ to 10²¹ per cm³ that give the coefficient the carriers' own sign, and leave the Fermi level within 0.5 eV of the gap.", "Doping only moves the Fermi level in the static crystal's bands, which is crude at 10²¹ per cm³. Phonon drag and polarons are left out, and whether the crystal can be so doped or so heated isn't calculated.", "The remaining notes are on the crystal's structure and ground state.", "The gap of a halide in r²SCAN is typically 25 to 35% too narrow, by our tests."], "caution": "Some of these results are doubtful; see the notes after them.", "structure": {"cell": {"a": 8.041}, "sites": [["K", "8c", 0.25, 0.25, 0.25], ["Si", "4a", 0, 0, 0], ["F", "24e", 0.2109, 0, 0]], "relaxed_in": "r²SCAN", "starting_structure": "a measured one from the Crystallography Open Database"}, "values": {"net_doping_per_cm3": [1e+18, 1e+19, 1e+20, 1e+21], "seebeck_coefficient_microvolt_per_K": {"300 K": [-420, -228, -76, null], "600 K": [-510, -314, -136, null], "900 K": [-563, -366, -179, null]}, "seebeck_coefficient_with_scattering_by_density_of_states_microvolt_per_K": {"300 K": [-372, -185, -52, null], "600 K": [-463, -268, -100, null], "900 K": [-516, -319, -139, null]}, "conductivity_over_relaxation_time_1e18_per_ohm_m_s": {"300 K": [0.049, 0.49, 4.8, null], "600 K": [0.049, 0.49, 4.8, null], "900 K": [0.048, 0.48, 4.7, null]}, "fermi_level_above_the_conduction_band_bottom_eV": {"300 K": [-0.06, 0.01, 0.13, null], "600 K": [-0.18, -0.05, 0.12, null], "900 K": [-0.31, -0.13, 0.09, null]}, "conductivity_mass_in_electron_masses": {"300 K": [0.57, 0.57, 0.58, null], "600 K": [0.58, 0.58, 0.59, null], "900 K": [0.59, 0.59, 0.6, null]}, "seebeck_mass_in_electron_masses": {"300 K": [0.57, 0.57, 0.57, null], "600 K": [0.57, 0.57, 0.57, null], "900 K": [0.57, 0.57, 0.57, null]}, "highest_power_factor_over_relaxation_time_1e10_W_per_m_K2_s": {"300 K": 3.2, "600 K": 8.8, "900 K": 16}, "doping_at_that_power_factor_per_cm3": {"300 K": 4e+19, "600 K": 1e+20, "900 K": 2e+20}, "seebeck_coefficient_at_that_power_factor_microvolt_per_K": {"300 K": -130, "600 K": -131, "900 K": -131}, "gap_of_these_bands_eV": 8.58}, "ground_state": {"method": "r²SCAN", "program": "dft", "energy_above_hull_meV_per_atom": 0, "magnetic_order": "none"}, "notes_on_the_results": {"notes": ["The bands have a gap of 8.58 eV, against a gap of 8.59 eV without spin–orbit coupling.", "Within 0.3 eV of their bottom, the conduction bands have minima at Γ (one valley).", "A null Seebeck coefficient at one doping is where the Fermi level would lie over 0.5 eV beyond the gap, which wasn't calculated."]}, "run_times": {"this_property": ["r²SCAN+SOC single point with band energies, 2 runs (9 atoms, 4×4×4 k-mesh): 7 s (bands at 7 k-points) and 9 s (bands at 20 k-points) on 4 vCPUs (AMD EPYC).", "r²SCAN+SOC single point with band energies (9 atoms, 4×4×4 k-mesh, bands at 38 k-points): 6 s on 16 vCPUs (AMD EPYC).", "BoltzTraP2, band interpolation and Boltzmann transport (9 atoms, 10 bands, 37 irreducible k-points): 7 s on 4 vCPUs (AMD EPYC).", "BoltzTraP2, band interpolation and search for valleys (9 atoms, 10 bands, 37 irreducible k-points): 2 s on 4 vCPUs (AMD EPYC).", "Together these used 3.3 vCPU-minutes."]}}